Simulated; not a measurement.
{"formula": "KCuO2", "space_group": "Cmcm", "property": "band gap", "method": {"name": "HSE06, without phonons or spin–orbit coupling, but for the values that name the coupling", "program": "dft", "known_error": "In our one test on a compound with trivalent Cu, Ag or Au, the mixed-valent AgO, HSE06's gap was a few tenths of an eV narrower than the measured one, though it often overstates other metals' gaps between d levels."}, "notes": ["If this gap lies between the filled and the empty d levels of Cu, HSE06 may overstate it, since in pyrite it sets such levels over 1 eV farther apart than GW does (Zhang and Jiang, 2021, Front. Chem. 9, 747972).", "HSE06's band edges were sought on its k-mesh, at points where the ground state's bands lie at or near their edges, and where its own levels pointed to a narrower gap. So a place that symmetry doesn't fix is usually taken from those bands, and is only rough.", "Coordinates of k are in the reciprocal axes of the conventional cell."], "caution": "The crystal's structure or ground state is in some doubt; see the notes after the results.", "values": {"band_gap_eV": 2.97, "gap_type": "indirect", "valence_top_at": "Γ", "conduction_bottom_at": "zone-boundary point k = (0, 1, 0.5)", "least_direct_gap_eV": 3.36, "least_direct_gap_at": "near k = (0, 1, 0.48)", "band_gap_with_spin_orbit_eV": 2.97}, "structure": {"cell": {"a": 4.419, "b": 11.592, "c": 5.393}, "sites": [["K", "4c", 0, 0.1981, 0.25], ["Cu", "4c", 0, 0.4977, 0.25], ["O", "8f", 0, 0.3949, -0.0044]], "relaxed_in": "r²SCAN", "starting_structure": "a measured one from the Crystallography Open Database"}, "ground_state": {"method": "r²SCAN", "program": "dft", "energy_above_hull_meV_per_atom": 0, "band_gap_eV": 1.27, "magnetic_order": "none"}, "notes_on_the_results": {"notes": ["Spin–orbit coupling doesn't change the gap in r²SCAN on this structure, and so is taken not to change HSE06's.", "In hindsight, the test on AgO probably shows no error of HSE06's.", "The remaining notes are on the crystal's structure and ground state.", "Learned potentials relaxed some other structures of this formula and put them higher, and DFT didn't calculate them, so one may still be lower."]}, "run_times": {"this_property": ["HSE06 single point with band energies (8 atoms, 135 k-points, bands at 9 k-points): 22 s on 16 vCPUs (Intel Xeon).", "r²SCAN+SOC single point with band energies (8 atoms, 72 k-points, with a search for the band edges over many further k-points): 7 s on 16 vCPUs (AMD EPYC).", "Together these used 7.7 vCPU-minutes.", "Of these, the runs added for a study of the band edges with spin–orbit coupling (methods run: r²SCAN+SOC) used 1.9 vCPU-minutes.", "A calculation may also rest on runs that weren't added for it."]}}